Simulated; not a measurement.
{"formula": "YZnAsO", "space_group": "P4/nmm", "property": "point defect", "of": {"defect": "Zn vacancy"}, "method": {"name": "r²SCAN supercell at one k-point, searched from several starting structures in PBEsol, corrected for its size, and set against HSE06's band edges", "program": "VASP 6.6.1, with our DFT code for the band edges and the permittivity, and pydefect 0.10.1 for the correction", "known_error": "This sort of defect wasn't checked systematically, but donors' levels deeper than 0.1 eV were 0.4 eV from measured ones on average, and anion vacancies' 0.6 eV; formation energies were 0.5 eV off for Schottky and Frenkel pairs, nearly all in halides, and a like calculation of neutral oxygen vacancies was 0.8 eV off."}, "notes": ["Charges from +2 to −2 were calculated, in a supercell of 64 atoms whose images lie 11.1 Å apart. There, at one mean-value k-point, away from Γ, VASP relaxed 20 defect structures with PBEsol, and then, with r²SCAN, the best at each charge that the defect held. A relaxation stops, often at its first step in the second functional, once it is predicted to gain under 4 meV more in the first or 8 meV in the second, and that gain is counted. One that runs out of steps may have up to 50 meV left. The size correction (after Kumagai and Oba) uses a static permittivity of 18 to 29 by axis.", "Aligned by the mean electrostatic potential, HSE06's valence-band top lies 0.22 eV below r²SCAN's, and its conduction-band bottom 0.03 eV below r²SCAN's, whose gap is 1.60 eV with the supercell's settings. Unless it is said below, a deep level stays put while those edges move, so its depth changes by that edge's shift.", "At a charge of 0 or above, the vacancy's holes can bond the anions around it in many ways. So further starting structures brought those anions together, or moved one towards the empty site. The most promising new structures, if any, were also relaxed in r²SCAN, and count where it finds them clearly lower. A still lower one isn't ruled out.", "Only the nearest neighbours are listed, so longer bonds may be left out.", "The remaining notes are on the crystal's structure and ground state.", "The gap in r²SCAN is typically 20 to 30% too narrow, by our tests."], "structure": {"origin_choice": 2, "cell": {"a": 3.938, "c": 8.88}, "sites": [["Y", "2c", 0.25, 0.25, 0.3783], ["Zn", "2a", 0.75, 0.25, 0], ["As", "2c", 0.25, 0.25, 0.8197], ["O", "2b", 0.75, 0.25, 0.5]], "relaxed_in": "r²SCAN", "starting_structure": "a calculated one from the Materials Project"}, "values": {"host_band_gap_eV": 1.79, "stable_charges": [0, -2], "further_charges_may_be_stable": true, "transition_levels": [{"charges": "0/-2", "above_valence_band_eV": 0.04, "below_conduction_band_eV": 1.76}], "formation_energy_with_fermi_level_at_valence_band_top_eV": {"+2": 1.88, "0": 1.41, "-2": 1.48}, "formation_energy_with_fermi_level_in_mid_gap_eV": -0.32, "growth_for_these_energies": {"favours_the_defect": "most", "chemical_potentials_from_elements_at_0_K_eV": {"Zn": -0.39}, "in_equilibrium_with": ["solid Y₂O₃ from the Materials Project", "solid YAs from the Materials Project", "solid ZnAs₂ from the Materials Project"]}, "opposite_growth": {"chemical_potentials_from_elements_at_0_K_eV": {"Zn": 0.0}, "in_equilibrium_with": ["elemental Zn"], "adds_to_formation_energy_eV": 0.39}}, "ground_state": {"method": "r²SCAN", "program": "our DFT code", "energy_above_hull_meV_per_atom": 0, "magnetic_order": "none"}, "notes_on_the_results": {"notes": ["The level (0/−2) takes more than one electron at once, but there the charge −1 lies 0.00 eV higher by a hydrogen-like estimate, so near that a negative U isn't shown. No positive state was found to be stable in the gap (though the crossing (+2/0) lies only 0.24 eV inside the valence band).", "At a charge of −2, its 4 nearest As (at first 2.54 Å away) move about 0.05 Å outwards, and its 4 nearest Zn (at first 2.78 Å away) move about 0.2 Å inwards. At a charge of 0, its 4 nearest As (at first 2.54 Å away) move by up to 0.2 Å outwards and 0.9 Å inwards, and its 4 nearest Zn (at first 2.78 Å away) move by up to 0.5 Å outwards and 0.3 Å inwards, and two As have formed a bond of 2.60 Å.", "At a charge of +2 it or the atoms near it can rearrange, but the best such structure that was found misses being stable by 0.48 eV where it comes nearest: one As atom nearby moves 1.6 Å towards the site, and then has 3 Zn at 2.57 to 2.93 Å and 2 As at 2.61 Å.", "O₂ is taken as no richer than at 1000 K and 1 bar, and all else is at 0 K. With the Fermi level less than 1.06 eV below the conduction-band bottom its energy is below zero, so it would form until it had pushed the Fermi level back."]}, "run_times": {"this_property": ["Our DFT code, r²SCAN single point (8 atoms, 64 k-points): 6 s on 4 vCPUs (AMD EPYC).", "Our DFT code, HSE06 single point with band energies (8 atoms, 64 k-points, bands at 1 k-point): 26 s on 16 vCPUs (AMD EPYC).", "Our DFT code, r²SCAN single point with band energies (8 atoms, 128 k-points, bands at 4 k-points): 5 s on 4 vCPUs (AMD EPYC).", "Our DFT code, r²SCAN DFPT Γ-point phonons, permittivity and Born charges with their ground state (8 atoms, 100 k-points, 500-point k-mesh for the density and further k-points of its own for the field's response): 59 s on 16 vCPUs (AMD EPYC).", "pydefect, finite-size charge corrections, 16 runs: 2 to 4 s each on 4 vCPUs, summing to 41 s.", "Its runs, timed or not, include those on the perfect crystal, and any on an element, but not those behind its hull of competing phases."]}}